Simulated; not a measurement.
{"formula": "ZrNiSiP", "space_group": "P4/nmm", "property": "Bader charges", "method": {"name": "r²SCAN, with Bader's analysis of the density", "program": "our DFT code", "known_error": "In our tests on over 100 crystals, our DFT code's and VASP's mean charges of an element differed by 0.01 e in the median, and by about 0.3 e at most, in perchlorates, where our DFT code's match a calculation with all the electrons."}, "notes": ["A Bader charge is not an oxidation state: in a salt it's usually smaller, and in an alloy it also counts how the atoms share the space.", "Our own script averages the atoms' charges, and gives any maximum of the density on a bond between two like atoms of a non-metal or metalloid to those atoms.", "Electrons between the atoms, as in an electride, count as an atom's unless the density has a maximum there."], "caution": "The crystal's structure or ground state is in some doubt; see the notes after the results.", "values": {"mean_charges_e": {"Zr": 1.61, "Ni": 0.03, "Si": -0.6, "P": -1.05}, "mean_basin_volumes_Å3": {"Zr": 13.3, "Ni": 10.5, "Si": 17.9, "P": 17.1}}, "structure": {"origin_choice": 2, "cell": {"a": 3.577, "c": 9.2}, "sites": [["Zr", "2c", 0.25, 0.25, 0.2628], ["Ni", "2a", 0.75, 0.25, 0], ["Si", "2b", 0.75, 0.25, 0.5], ["P", "2c", 0.25, 0.25, 0.8474]], "relaxed_in": "r²SCAN", "starting_structure": "a calculated one from the Alexandria database"}, "ground_state": {"method": "r²SCAN", "program": "our DFT code", "energy_above_hull_meV_per_atom": 103, "magnetic_order": "ferromagnetic", "kind_of_order_is_decided_in_this_method": false}, "notes_on_the_results": {"notes": ["The remaining notes are on the crystal's structure and ground state.", "The magnetic order is undecided, since the lowest states are too close to rank with confidence. DFT often gives a metal weak moments that the real one lacks, so this one's may not be real."]}, "run_times": {"this_property": ["Our DFT code, r²SCAN single point with Bader charges (8 atoms, 784 k-points, spin-polarised): 86 s on 4 vCPUs (Intel Xeon)."]}}